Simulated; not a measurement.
{"material": "amorphous SiO₂/largely crystalline HfO₂ with an oxide layer of 75% Sr and 25% Ge", "family": "dipole layers between amorphous silica and largely crystalline hafnia", "design": {"dopant": "Ge", "codopant": "Sr", "share": 75}, "added_cations_1e14_per_cm2": {"Ge": 1.81, "Sr": 5.44}, "method": "Learned potentials made this structure. NEP89 quenched the two films, and PET-MAD relaxed them, and then, with every mass set to 25 u, melted the middle of the stack at 5000 K, held it at 3200 K for 4.5 ps, cooled it to 1400 K in 9 ps and then to 100 K, and relaxed it. r²SCAN at 500 eV (PAW, Γ point, dipole correction) then relaxed it for up to 12 steps, towards 0.12 eV/Å. Atoms tagged 0 stayed where the potentials put them, and those tagged 2 moved as one body. The undoped stacks' and crystalline oxides' values were calculated beforehand in the DFT code, with the same PAW files. A threshold shift is the vacuum step of a blank, which is the same stack with a layer of HfO₂, less this stack's.", "check_against_measurements": "This method missed its check: for six elements, differences between mean shifts were 0.32 V off, where 0.25 was allowed and predicting no change gives 0.44. That supports a large change's direction, and not its size. The other quantities are unchecked. No measured shift was compared for Ge. Measured with Sr alone, in other stacks: the most negative of five caps of unknown dose (Kirsch et al., Applied Physics Letters, 2008), whose shifts were 0.25 to 0.6 V in size (Sivasubramani et al., VLSI Symposium 2007).", "limits": "There is no silicon channel, gate metal or fixed charge, and the layer was put at the interface by hand. The potentials have no explicit long-range electrostatics. PET-MAD's energies favour large dipoles more than r²SCAN's do, so it probably exaggerates differences between layers. The slab's free faces can set its gap. The melt's height is fixed by an assumed volume for each oxide, which the added thickness mostly repeats.", "note": "This is one small glass. Its step scatters from glass to glass by 0.6 to 1.2 V, depending on the layer, so only the mean of many is a prediction. A state's shares are as the DFT code divides it among the atoms, and another division would give other shares.", "zero_of_the_shifts": "The blank only adds HfO₂ to HfO₂, which should shift nothing, yet its vacuum step lies 0.26 ± 0.05 V from that of the stack with no layer, for an unknown cause. So the zero of these shifts is unsure by about that much, and those from the blank were mostly more negative than the measured ones.", "threshold_shift_of_all_cells_V": {"mean": -0.923, "standard_error": 0.083, "cells": 128, "mean_from_the_stack_with_no_layer": -0.659}, "r2SCAN": {"vacuum_step_hafnia_less_silica_eV": -1.916, "slab_gap_eV": 3.813, "highest_filled_state_shares": {"O": 0.95, "Si": 0.04, "Hf": 0.0, "Sr": 0.01, "Ge": 0.0}, "lowest_empty_state_shares": {"O": 0.39, "Si": 0.0, "Hf": 0.61, "Sr": 0.0, "Ge": 0.0}, "threshold_shift_V": 0.416, "largest_force_left_eV_per_angstrom": 0.097, "dopants": {"Ge": {"effective_coordination_number": 4.44, "oxygen_bond_angstrom": 1.804, "share_of_its_oxygens_on_Si": 0.56, "share_of_its_oxygens_on_Hf": 0.33}, "Sr": {"effective_coordination_number": 5.77, "oxygen_bond_angstrom": 2.583, "share_of_its_oxygens_on_Si": 0.57, "share_of_its_oxygens_on_Hf": 0.46}}, "Si_O_Si_bridges": 41, "oxygens_on_one_Si": 15, "O_O_bonds": 0}, "structure_from_the_learned_potentials": {"cell_angstrom": [10.5, 10.5, 29.0], "elements": "O Si O O O O Si O O O Si O O O Si O O Si O Si O Si O O O Si O Si Si O Si Si O O O O Si O O O O O Si O O O O O Si Si Si Si O O O O O O O O Si O O Si Si Si O O Si O Si O O Hf O Hf Hf Hf Hf O Hf O Hf Hf O O Hf O Hf O Hf O Hf O O Hf O O O Hf O Hf O O O O O O O O O O Hf O O O O O O O O O O O Hf Hf Hf O Hf O O Hf O O O O Hf O Hf O Hf O O O O Sr Sr O O O Ge O O O O Sr Sr Sr Sr O O Ge", "tags": "010100001001101001000101011101000010001111011110110101011011111010010011112211221221121212112222111112212221122121222111122212211112121112222121111111111111111111", "positions_angstrom": [[2.121, 7.28, 5.17], [6.801, 8.628, 9.854], [10.264, 1.556, 7.905], [3.42, 5.721, 13.819], [2.691, 8.242, 7.659], [8.355, 8.876, 6.724], [4.831, 10.38, 6.054], [0.05, 10.174, 5.944], [6.058, 4.224, 18.064], [6.27, 8.581, 8.292], [0.687, 0.964, 6.681], [3.04, 8.685, 10.712], [1.068, 2.748, 10.14], [10.127, 7.461, 5.541], [1.675, 8.097, 11.245], [0.096, 8.623, 7.957], [5.405, 4.219, 6.32], [6.347, 5.753, 9.807], [1.073, 3.748, 7.51], [0.381, 2.865, 8.664], [3.674, 9.359, 5.475], [8.54, 3.423, 10.306], [3.021, 3.514, 5.647], [7.252, 8.148, 11.507], [0.8, 4.905, 5.186], [4.325, 6.016, 15.125], [5.528, 4.942, 15.187], [1.86, 5.624, 13.281], [0.868, 6.426, 5.754], [5.551, 6.208, 11.172], [1.425, 3.586, 5.934], [3.498, 0.993, 8.276], [4.831, 1.484, 5.579], [4.603, 10.494, 7.646], [7.823, 9.932, 9.885], [6.742, 6.724, 6.562], [9.913, 8.779, 6.494], [4.023, 2.496, 7.878], [3.416, 0.668, 9.843], [1.643, 4.397, 12.206], [8.034, 1.935, 10.607], [7.434, 6.933, 9.526], [6.857, 8.356, 6.806], [4.038, 9.317, 17.332], [9.513, 7.92, 13.079], [9.438, 3.632, 8.983], [7.286, 4.458, 10.227], [1.055, 6.288, 7.372], [1.351, 6.232, 19.12], [6.2, 7.222, 12.33], [1.317, 7.613, 8.262], [9.979, 9.423, 12.875], [0.813, 2.128, 5.531], [0.842, 9.341, 11.895], [2.126, 0.716, 7.424], [4.015, 0.05, 12.319], [0.611, 2.037, 12.825], [6.137, 9.443, 5.81], [6.6, 0.57, 12.272], [1.086, 7.358, 9.872], [4.008, 9.974, 10.799], [9.6, 3.88, 11.508], [5.136, 8.241, 12.975], [5.452, 5.758, 6.933], [7.807, 0.418, 11.164], [3.242, 7.932, 6.142], [4.287, 6.706, 6.326], [5.411, 9.378, 10.381], [4.372, 2.923, 6.335], [5.309, 5.519, 8.54], [0.657, 3.176, 11.736], [9.069, 0.037, 12.1], [4.768, 7.538, 15.544], [5.76, 9.349, 16.124], [2.625, 3.411, 21.809], [4.375, 4.825, 22.295], [4.265, 5.295, 18.33], [9.434, 3.147, 19.475], [4.375, 10.072, 22.308], [6.129, 5.937, 22.015], [2.739, 7.893, 16.7], [9.624, 3.407, 21.813], [0.875, 4.823, 22.295], [2.565, 9.18, 19.59], [1.508, 9.079, 17.872], [2.624, 0.685, 22.012], [9.663, 8.613, 19.714], [4.374, 8.698, 23.78], [0.73, 0.625, 18.008], [7.871, 3.45, 23.768], [6.235, 8.388, 19.671], [4.349, 4.478, 20.195], [9.626, 2.156, 23.397], [2.624, 8.659, 21.825], [4.371, 3.453, 23.766], [0.876, 10.071, 22.308], [6.903, 9.618, 14.494], [6.79, 9.074, 17.894], [3.014, 3.639, 18.062], [7.67, 5.643, 18.228], [9.515, 9.706, 18.004], [7.877, 4.823, 22.298], [0.874, 6.257, 23.826], [0.756, 2.262, 19.466], [4.375, 1.014, 23.825], [6.122, 3.413, 21.811], [6.122, 8.66, 21.825], [1.09, 4.852, 19.976], [1.552, 1.423, 16.444], [0.876, 1.013, 23.827], [0.878, 3.452, 23.766], [4.641, 1.913, 19.583], [2.625, 7.404, 23.404], [2.596, 0.689, 18.994], [7.88, 6.257, 23.829], [9.625, 0.68, 22.017], [6.127, 0.685, 22.015], [0.739, 9.995, 20.225], [8.233, 7.223, 19.367], [8.153, 3.821, 14.588], [9.422, 1.732, 17.832], [9.626, 5.935, 22.011], [9.623, 8.656, 21.824], [4.375, 6.258, 23.824], [6.108, 3.156, 19.806], [7.874, 10.07, 22.31], [6.125, 2.161, 23.396], [4.572, 0.042, 14.839], [2.746, 2.69, 19.784], [7.85, 9.769, 20.148], [6.524, 0.806, 16.844], [2.626, 2.162, 23.394], [4.518, 9.414, 20.136], [2.624, 5.937, 22.01], [0.93, 6.334, 17.556], [0.767, 7.454, 19.996], [7.862, 0.429, 18.244], [7.875, 1.012, 23.83], [9.626, 7.403, 23.404], [0.875, 8.698, 23.78], [6.127, 7.406, 23.406], [2.961, 6.82, 19.003], [7.87, 8.697, 23.782], [7.711, 1.947, 19.645], [1.652, 6.924, 12.32], [9.22, 6.446, 11.344], [0.863, 4.098, 16.442], [7.086, 6.271, 13.349], [3.385, 5.769, 16.471], [7.815, 4.539, 20.141], [7.246, 5.229, 14.82], [0.836, 5.551, 14.502], [10.21, 10.087, 14.328], [1.902, 8.424, 15.136], [9.297, 4.464, 18.028], [10.074, 7.673, 15.413], [2.045, 0.299, 14.055], [4.059, 1.413, 17.054], [8.514, 1.445, 14.189], [7.806, 6.192, 16.244], [5.746, 6.665, 18.77], [5.499, 10.009, 13.319]]}, "structure_after_r2SCAN": {"cell_angstrom": [10.5, 10.5, 29.0], "elements": "O Si O O O O Si O O O Si O O O Si O O Si O Si O Si O O O Si O Si Si O Si Si O O O O Si O O O O O Si O O O O O Si Si Si Si O O O O O O O O Si O O Si Si Si O O Si O Si O O Hf O Hf Hf Hf Hf O Hf O Hf Hf O O Hf O Hf O Hf O Hf O O Hf O O O Hf O Hf O O O O O O O O O O Hf O O O O O O O O O O O Hf Hf Hf O Hf O O Hf O O O O Hf O Hf O Hf O O O O Sr Sr O O O Ge O O O O Sr Sr Sr Sr O O Ge", "tags": "010100001001101001000101011101000010001111011110110101011011111010010011112211221221121212112222111112212221122121222111122212211112121112222121111111111111111111", "positions_angstrom": [[2.121, 7.28, 5.17], [6.873, 8.618, 9.816], [10.264, 1.556, 7.905], [3.619, 5.566, 13.607], [2.691, 8.242, 7.659], [8.355, 8.876, 6.724], [4.831, 10.38, 6.054], [0.05, 10.174, 5.944], [6.475, 4.16, 17.76], [6.27, 8.581, 8.292], [0.687, 0.964, 6.681], [3.152, 8.692, 10.535], [1.081, 2.714, 10.119], [10.127, 7.461, 5.541], [1.818, 8.132, 11.17], [0.096, 8.623, 7.957], [5.405, 4.219, 6.32], [6.384, 5.731, 9.761], [1.073, 3.748, 7.51], [0.381, 2.865, 8.664], [3.674, 9.359, 5.475], [8.562, 3.407, 10.282], [3.021, 3.514, 5.647], [7.331, 8.114, 11.436], [0.8, 4.905, 5.186], [4.503, 5.897, 14.916], [5.722, 4.85, 15.056], [2.036, 5.633, 13.112], [0.868, 6.426, 5.754], [5.597, 6.186, 11.118], [1.425, 3.586, 5.934], [3.498, 0.993, 8.276], [4.831, 1.484, 5.579], [4.603, 10.494, 7.646], [7.943, 9.883, 9.829], [6.742, 6.724, 6.562], [9.913, 8.779, 6.494], [4.023, 2.496, 7.878], [3.465, 0.707, 9.848], [1.668, 4.494, 11.992], [8.058, 1.912, 10.521], [7.476, 6.901, 9.45], [6.857, 8.356, 6.806], [4.268, 9.114, 17.273], [9.705, 7.907, 12.818], [9.461, 3.667, 8.969], [7.311, 4.439, 10.197], [1.055, 6.288, 7.372], [1.763, 6.166, 18.876], [6.294, 7.17, 12.25], [1.317, 7.613, 8.262], [10.129, 9.435, 12.722], [0.813, 2.128, 5.531], [1.031, 9.414, 11.804], [2.126, 0.716, 7.424], [4.125, 0.001, 12.271], [0.752, 2.123, 12.837], [6.137, 9.443, 5.81], [6.74, 0.516, 12.247], [1.115, 7.361, 9.873], [4.098, 9.983, 10.733], [9.622, 3.846, 11.486], [5.202, 8.166, 12.879], [5.452, 5.758, 6.933], [7.912, 0.394, 11.091], [3.242, 7.932, 6.142], [4.287, 6.706, 6.326], [5.534, 9.444, 10.371], [4.372, 2.923, 6.335], [5.309, 5.519, 8.54], [0.699, 3.203, 11.691], [9.221, 0.072, 11.986], [4.939, 7.411, 15.392], [5.97, 9.205, 15.96], [3.088, 3.367, 21.484], [4.839, 4.781, 21.969], [4.685, 5.253, 18.01], [9.833, 3.086, 19.166], [4.838, 10.028, 21.983], [6.593, 5.893, 21.689], [2.895, 7.745, 16.471], [10.087, 3.363, 21.488], [1.338, 4.778, 21.969], [3.137, 9.246, 19.19], [1.772, 8.994, 17.68], [3.088, 0.641, 21.687], [10.188, 8.576, 19.364], [4.837, 8.654, 23.455], [1.094, 0.582, 17.71], [8.334, 3.406, 23.442], [6.732, 8.311, 19.395], [4.786, 4.448, 19.864], [10.089, 2.112, 23.071], [3.088, 8.615, 21.499], [4.835, 3.409, 23.44], [1.339, 10.026, 21.983], [7.057, 9.393, 14.331], [7.142, 9.042, 17.61], [3.463, 3.563, 17.745], [8.079, 5.586, 17.974], [9.878, 9.672, 17.64], [8.34, 4.779, 21.973], [1.338, 6.213, 23.5], [1.148, 2.191, 19.156], [4.839, 0.97, 23.5], [6.585, 3.368, 21.485], [6.586, 8.616, 21.5], [1.584, 4.726, 19.652], [1.921, 1.396, 16.159], [1.339, 0.969, 23.501], [1.341, 3.407, 23.44], [5.032, 1.87, 19.339], [3.089, 7.36, 23.079], [3.022, 0.693, 18.618], [8.344, 6.212, 23.503], [10.088, 0.636, 21.692], [6.59, 0.641, 21.689], [1.2, 9.952, 19.902], [8.674, 7.207, 19.025], [8.292, 3.719, 14.41], [9.802, 1.701, 17.51], [10.09, 5.891, 21.685], [10.086, 8.612, 21.498], [4.838, 6.214, 23.499], [6.508, 3.095, 19.491], [8.337, 10.026, 21.985], [6.589, 2.117, 23.07], [4.787, -0.041, 14.753], [3.139, 2.668, 19.47], [8.328, 9.72, 19.826], [6.902, 0.77, 16.54], [3.089, 2.117, 23.069], [5.042, 9.434, 19.839], [3.087, 5.893, 21.684], [1.28, 6.343, 17.325], [1.103, 7.27, 19.823], [8.247, 0.377, 17.936], [8.339, 0.967, 23.505], [10.09, 7.359, 23.079], [1.339, 8.654, 23.455], [6.59, 7.362, 23.08], [3.355, 6.726, 18.729], [8.334, 8.653, 23.456], [8.111, 1.895, 19.336], [1.951, 7.011, 12.274], [9.322, 6.423, 11.11], [1.224, 4.034, 16.19], [7.223, 6.219, 13.219], [3.548, 5.621, 16.224], [8.241, 4.488, 19.831], [7.435, 5.146, 14.642], [1.041, 5.562, 14.353], [10.334, 10.027, 14.207], [2.081, 8.386, 14.942], [9.725, 4.423, 17.734], [10.232, 7.625, 15.179], [2.187, 0.267, 13.914], [4.47, 1.481, 16.71], [8.6, 1.359, 14.202], [8.084, 6.135, 15.994], [6.169, 6.604, 18.501], [5.633, 9.913, 13.204]]}, "run_times": ["melt and quench of 2 cells with the learned potential PET-MAD, 64 runs (162 atoms): 2,434 to 6,188 s each on 4 vCPUs (AMD EPYC, Intel Xeon).", "r²SCAN relaxation, 128 runs (162 atoms): 106 to 1,242 s each on 16 vCPUs (AMD EPYC, Intel Xeon).", "HSE06 single point, 4 runs (162 atoms): 413 to 866 s each on 16 vCPUs (AMD EPYC, Intel Xeon)."]}